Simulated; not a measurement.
{"formula": "CsAgHgSe2", "space_group": "Cmme", "property": "refractive index and optical absorption", "method": {"name": "r²SCAN+rVV10 by independent particles, moved to HSE06's gap, without excitons, local fields, phonons or spin–orbit coupling", "program": "dft", "known_error": "In our tests on 54 crystals with direct gaps over 1.2 eV, it missed the refractive index measured below the gap by 3% on average, while Abbe numbers were about a quarter too high, and absorption near the edge was often only half the measured."}, "notes": ["If p, d or f levels of Hg form a band edge, spin–orbit coupling mixes them, which can shrink the spread between polarisations.", "The onsets share the error of HSE06's gap. In our tests on 80 compounds of Cu or Ag, HSE06 missed the measured gap by 0.35 eV on average, and was usually too narrow.", "Coordinates of k are in the reciprocal axes of the conventional cell.", "The remaining notes are on the crystal's structure and ground state.", "r²SCAN+rVV10 puts Cu's and Ag's filled d levels too high, so such a compound's gap is typically 0.6 to 1.1 eV too narrow, and can close."], "caution": "Some of these results are doubtful; see the notes after them.", "structure": {"cell": {"a": 6.509, "b": 14.377, "c": 6.498}, "sites": [["Cs", "4g", 0, 0.25, 0.2388], ["Ag", "4c", 0, 0, 0], ["Hg", "4b", 0.25, 0, 0.5], ["Se", "8m", 0, 0.1159, 0.7194]], "relaxed_in": "r²SCAN+rVV10", "starting_structure": "a calculated one from the Alexandria database"}, "values": {"refractive_index_at_long_wavelengths": 2.48, "electronic_permittivity": 6.15, "refractive_index_at_589_nm": 2.77, "refractive_index_at_589_nm_by_polarisation": {"along a": 2.75, "along b": 2.86, "along c": 2.7}, "birefringence_at_long_wavelengths": 0.042, "birefringence_at_589_nm": 0.157, "abbe_number": null, "onset_of_direct_absorption_at_1_per_μm_eV": 2.4, "onset_above_band_gap_eV": 0.5, "onset_of_direct_absorption_at_10_per_μm_eV": 2.8, "direct_absorption_at_589_nm_per_μm": 0, "efficiency_of_an_ideal_solar_cell_0.5_μm_thick_by_direct_absorption_percent": 10.8}, "ground_state": {"method": "r²SCAN+rVV10", "program": "dft", "energy_above_hull_meV_per_atom": 33, "magnetic_order": "none"}, "notes_on_the_results": {"notes": ["Every transition is moved up by 0.56 eV, which makes the least direct gap 2.39 eV, as in HSE06. The band gap in HSE06 is 1.91 eV, and without phonons nothing is absorbed between the two.", "The transition across r²SCAN+rVV10's least direct gap, at the zone-boundary point k = (0, 0, 0.5), is allowed: its Kane energy 2|p|²/m is 1.28 eV, as a mean over polarisations (0.00 along a, 3.8 along b and 0.00 along c).", "Some polarisation reaches 1 per μm at 2.39 eV, and at 2.81 eV all of them do, a spread of 0.41 eV. By axis, it is first reached at 2.58 eV along a, 2.39 eV along b and 2.81 eV along c.", "Up to 9 eV, the mean ε₂, smoothed by 0.1 eV, has peaks of 8.0 at 3.5 eV and 7.6 at 5.6 eV.", "The mean index rises by 0.3529 from 656 to 486 nm, for an Abbe number of 5.0, which doesn't count, since the crystal absorbs at or near those wavelengths.", "Sunlight (AM1.5G) offers 16.8 mA/cm² above the band gap of 1.91 eV, of which a film 500 nm thick on a mirror, with no reflection at its front, absorbs 7.4 by direct transitions. With only the radiative loss of a perfect absorber with that gap, a film's efficiency would be 10.8%. With so indirect a gap a real film also absorbs with a phonon's help, as silicon does, and could be far more efficient.", "Spin–orbit coupling, which is left out, narrows the least direct gap by 0.09 eV, and may move the onsets by as much."]}, "run_times": {"this_property": ["HSE06 single point with band energies (10 atoms, 48 k-points, bands at 5 k-points): 45 s on 16 vCPUs (Intel Xeon).", "r²SCAN+rVV10 single point with independent-particle optics (10 atoms, 75 k-points, 134 bands, k·p interpolation between the k-points): 75 s on 4 vCPUs (Intel Xeon).", "r²SCAN+rVV10 single point with independent-particle optics (10 atoms, 75 k-points, 1 k-point for the optics, 20 empty bands): 40 s on 4 vCPUs (Intel Xeon).", "Together these used 20 vCPU-minutes."]}}